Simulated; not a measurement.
{"series": "Capture at the (+2/+1) level of Cu_i in α-Al₂O₃, alone and with a neighbouring defect", "what_changes": "the neighbour", "about": "These values are gathered from the members' own records, and the series may have further members that aren't given here. A pair of members is compared in the methods that have both. The methods disagree on it if two put it in opposite orders, each by more than any stated margin, and it's otherwise too close to tell if one is within that margin. Signs are counted likewise. A percentage is null where the mean size is within the margin. Agreement between methods doesn't show that they're right.", "quantities": [{"quantity": "the level above the valence band, in eV", "methods_and_checks": ["DFT, in supercells of 120 to 224 sites, with the screened hybrid HSE06, r²SCAN with 1/ε∞ of exact exchange (DD-r²SCAN), the middle-range hybrid HISS and plain r²SCAN. Each has its own band edges and its own curves, along the line between the two charges' minima. A small v is a vacancy. HSE06's levels passed their lab check, missing 55 measured ones, mostly in Si, Ge and GaN, by 0.13 eV on average (10% of the gap), while HISS's and r²SCAN's failed it. HSE06's differences within a host missed by 0.14 eV, nearly their own mean size, its only three in oxides were about 0.4 eV too shallow, and no gate oxide or silicon nitride was checked."], "members": [{"member": "Cu_i", "HSE06": 2.83, "DD-r²SCAN": 4.16, "HISS": 3.43, "r²SCAN": 2.1}, {"member": "C_O–Cu_i", "note": "Its own record has further notes.", "HSE06": 2.42, "DD-r²SCAN": 3.41, "HISS": 2.97, "r²SCAN": 1.89}, {"member": "N_O–Cu_i", "HSE06": 1.61, "DD-r²SCAN": 2.61, "HISS": 2.08, "r²SCAN": 1.16}, {"member": "Mg_Al–Cu_i", "note": "Its own record has further notes.", "HSE06": 1.22, "DD-r²SCAN": 2.1, "HISS": 1.53, "r²SCAN": 0.93}, {"member": "Zn_Al–Cu_i", "note": "Its own record has further notes.", "HSE06": 1.19, "DD-r²SCAN": 2.05, "HISS": 1.5, "r²SCAN": 0.9}], "agreement": {"margin": 0.03, "all methods": {"on_each_member's_sign": {"agree": 5, "disagree": 0}, "on_each_pair's_order": {"agree": 9, "disagree": 0, "too_close_to_tell": 1}}, "DD-r²SCAN against HSE06": {"on_each_member's_sign": {"agree": 5, "disagree": 0}, "on_each_pair's_order": {"agree": 9, "disagree": 0, "too_close_to_tell": 1}, "mean_difference": 1.01, "mean_absolute_difference_as_percent_of_the_mean_size": 54.6, "mean_absolute_difference_in_changes_between_members_as_percent_of_their_mean_size": 23.7}, "HISS against HSE06": {"on_each_member's_sign": {"agree": 5, "disagree": 0}, "on_each_pair's_order": {"agree": 9, "disagree": 0, "too_close_to_tell": 1}, "mean_difference": 0.448, "mean_absolute_difference_as_percent_of_the_mean_size": 24.2, "mean_absolute_difference_in_changes_between_members_as_percent_of_their_mean_size": 18.3}, "r²SCAN against HSE06": {"on_each_member's_sign": {"agree": 5, "disagree": 0}, "on_each_pair's_order": {"agree": 9, "disagree": 0, "too_close_to_tell": 1}, "mean_difference": -0.458, "mean_absolute_difference_as_percent_of_the_mean_size": 24.7, "mean_absolute_difference_in_changes_between_members_as_percent_of_their_mean_size": 25.0}}}, {"quantity": "the mean of the two charges' relaxation energies, in eV", "methods_and_checks": ["DFT, in supercells of 120 to 224 sites, with the screened hybrid HSE06, r²SCAN with 1/ε∞ of exact exchange (DD-r²SCAN), the middle-range hybrid HISS and plain r²SCAN. Each has its own band edges and its own curves, along the line between the two charges' minima. A small v is a vacancy. These missed their lab check: 20 in HSE06, mostly in GaN, were too large by 0.17 eV on average (53% of their mean), as an offset and not a factor, though changes within a host were good to 28%."], "members": [{"member": "Cu_i", "HSE06": 1.48, "DD-r²SCAN": 1.56, "HISS": 1.59, "r²SCAN": 1.37}, {"member": "C_O–Cu_i", "note": "Its own record has further notes.", "HSE06": 1.14, "DD-r²SCAN": 1.26, "HISS": 1.25, "r²SCAN": 1.06}, {"member": "N_O–Cu_i", "HSE06": 1.25, "DD-r²SCAN": 1.39, "HISS": 1.39, "r²SCAN": 1.15}, {"member": "Mg_Al–Cu_i", "note": "Its own record has further notes.", "HSE06": 1.22, "DD-r²SCAN": 1.33, "HISS": 1.32, "r²SCAN": 1.1}, {"member": "Zn_Al–Cu_i", "note": "Its own record has further notes.", "HSE06": 1.17, "DD-r²SCAN": 1.3, "HISS": 1.27, "r²SCAN": 1.03}], "agreement": {"margin": 0.03, "all methods": {"on_each_member's_sign": {"agree": 5, "disagree": 0}, "on_each_pair's_order": {"agree": 7, "disagree": 0, "too_close_to_tell": 3}}, "DD-r²SCAN against HSE06": {"on_each_member's_sign": {"agree": 5, "disagree": 0}, "on_each_pair's_order": {"agree": 7, "disagree": 0, "too_close_to_tell": 3}, "mean_difference": 0.116, "mean_absolute_difference_as_percent_of_the_mean_size": 9.3, "mean_absolute_difference_in_changes_between_members_as_percent_of_their_mean_size": 18.4}, "HISS against HSE06": {"on_each_member's_sign": {"agree": 5, "disagree": 0}, "on_each_pair's_order": {"agree": 8, "disagree": 0, "too_close_to_tell": 2}, "mean_difference": 0.112, "mean_absolute_difference_as_percent_of_the_mean_size": 8.9, "mean_absolute_difference_in_changes_between_members_as_percent_of_their_mean_size": 11.8}, "r²SCAN against HSE06": {"on_each_member's_sign": {"agree": 5, "disagree": 0}, "on_each_pair's_order": {"agree": 8, "disagree": 0, "too_close_to_tell": 2}, "mean_difference": -0.11, "mean_absolute_difference_as_percent_of_the_mean_size": 8.8, "mean_absolute_difference_in_changes_between_members_as_percent_of_their_mean_size": 18.4}}}, {"quantity": "the classical barrier to capturing a hole, in eV, where the level is in the gap and the curves give one under 2.5", "methods_and_checks": ["DFT, in supercells of 120 to 224 sites, with the screened hybrid HSE06, r²SCAN with 1/ε∞ of exact exchange (DD-r²SCAN), the middle-range hybrid HISS and plain r²SCAN. Each has its own band edges and its own curves, along the line between the two charges' minima. A small v is a vacancy. These missed their lab check: half of 16 in HSE06 were 0.12 to 2.3 eV where the measured activation energy is under 0.09, so a high one doesn't show that the real capture is slow."], "members": [{"member": "Cu_i", "note": "HSE06's, DD-r²SCAN's, HISS's and r²SCAN's rest on an extended curve."}, {"member": "C_O–Cu_i", "note": "Its own record has further notes."}, {"member": "N_O–Cu_i", "note": "r²SCAN's rests on an extended curve.", "HSE06": 0.04, "r²SCAN": 0.0}, {"member": "Mg_Al–Cu_i", "note": "Its own record has further notes.", "HSE06": 0.0, "HISS": 0.02, "r²SCAN": 0.0}, {"member": "Zn_Al–Cu_i", "note": "Its own record has further notes.", "HSE06": 0.0, "HISS": 0.02, "r²SCAN": 0.0}]}]}